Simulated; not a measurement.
{"formula": "V2Pt9Ag", "space_group": "P4/mmm", "property": "magnetic ground state among collinear orders", "method": {"name": "r²SCAN", "program": "dft", "known_error": "On metals of V to Ni other than oxides and halides in our tests, it told rightly whether a magnet has a net moment or is an antiferromagnet in 82 of 96, made strong magnets' net moments 14% too large on average, and gave moments to 13 of 22 that have no magnetic order. Its competing phases and elements may have used any of our builds. Put on one zero, their energies agreed within 0.13 meV per atom in nine of ten, but about one magnetic run in fifty ended in another state."}, "notes": ["The moments are spins alone, and a site's is that within a sphere whose radius is about 0.4 of its atom's shortest bond.", "A label such as Pt2 counts that element's sites, in the structure's order.", "The values with spin–orbit coupling rest on a further run, with no atom moved and the spins started along c. All the others leave it out.", "Plain r²SCAN's moments in the antiferromagnetic metals that we tested were about right where the measured ones are large, but 1 to 2 μB too high where those are about 2 μB or less. Plain r²SCAN also gives moments, small or large, to many metals that have no magnetic order."], "caution": "Some of these results are doubtful; see the notes after them.", "values": {"magnetic_order": "antiferromagnetic", "kind_of_order_is_decided_in_this_method": true, "net_moment_μB_per_formula_unit": 0.0, "site_moments_μB": {"V": [1.33, -1.33], "Pt2": [0.08, -0.08], "Pt3": [0.11, -0.11], "Pt4": [0.05, -0.05]}, "with_spin_orbit": {"sizes_of_spin_moments_μB": {"V": 1.26}}, "without_it_on_the_same_k_points": {"sizes_of_spin_moments_μB": {"V": 1.27}}, "list_of_orders": [{"order": "the ground state's order (spins opposed in none of the V–V pairs at 3.91 Å, none at 4.05 Å and all at 7.72 Å)", "energy_meV_per_magnetic_atom": -7.5}, {"order": "spins opposed in none of the V–V pairs at 3.91 Å, all at 4.05 Å and all at 7.72 Å", "energy_meV_per_magnetic_atom": -5.0}, {"order": "parallel spins", "energy_meV_per_magnetic_atom": 0}, {"order": "spins opposed in all of the V–V pairs at 3.91 Å, all at 4.05 Å and all at 7.72 Å", "energy_meV_per_magnetic_atom": 3.3}]}, "structure": {"cell": {"a": 3.91, "c": 11.801}, "sites": [["V", "2g", 0, 0, 0.3284], ["Pt", "1c", 0.5, 0.5, 0], ["Pt", "2e", 0, 0.5, 0.5], ["Pt", "2h", 0.5, 0.5, 0.338], ["Pt", "4i", 0, 0.5, 0.1762], ["Ag", "1a", 0, 0, 0]], "relaxed_in": "r²SCAN", "starting_structure": "a calculated one from the Alexandria database"}, "ground_state": {"method": "r²SCAN", "program": "dft", "energy_above_hull_meV_per_atom": 5}, "notes_on_the_results": {"notes": ["By their coarse meshes of k-points, the list's energies can be several meV off.", "Spins are parallel out to 6.85 Å, and opposed in all of the V–V pairs at 7.75 Å and in none at 7.82 Å. The spins form (001) layers 4.0 to 7.8 Å apart, two up and two down.", "This is the lowest state found from 14 collinear starts. The list's distances and energies, per V, are from rougher runs with fewer k-points, on the structure relaxed from parallel spins. With the two compared states relaxed and with the full k-points, this state lies 5.6 meV per V below parallel spins. The list leaves out further states, from +4.5 up."]}}